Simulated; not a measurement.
{"formula": "MgNi2O4", "space_group": "Cmcm", "property": "plasma frequency and Fermi velocity", "method": {"name": "r²SCAN+U (U = 2.4 eV on Ni)", "program": "The DFT code and BoltzTraP2 26.3.1", "known_error": "In our tests on 28 metals, its plasma frequencies missed the measured ones by 13% in the median and were mostly too high, most of all in the magnets Fe and FeSn, at 1.7 and 2.6 times the measured."}, "notes": ["BoltzTraP2 interpolated the bands from 795 irreducible k-points. The sums over the Fermi surface are at 300 K, without spin–orbit coupling. The plasma frequency is Drude's, unscreened. All electrons are taken to have one mean free path λ, which isn't calculated. Correlations that make electrons heavier are left out.", "These figures depend on the U, and this method can leave a real Mott insulator metallic.", "These are the figures of the magnetic order that is given, and can change much with that order.", "The remaining notes are on the crystal's structure and ground state.", "r²SCAN+U can choose the wrong magnetic order, or give one to a crystal that really has none."], "caution": "The crystal's structure or ground state is in some doubt; see the notes after the results.", "structure": {"cell": {"a": 2.868, "b": 9.389, "c": 9.281}, "sites": [["Mg", "4c", 0, 0.1077, 0.25], ["Ni", "8f", 0, 0.3651, 0.07], ["O", "4a", 0, 0, 0], ["O", "4c", 0, 0.4563, 0.25], ["O", "8f", 0, 0.2756, 0.6131]], "relaxed_in": "r²SCAN+U (U = 2.4 eV on Ni)", "starting_structure": "a calculated one from the Materials Project"}, "values": {"plasma_frequency_eV": 2.07, "rms_fermi_velocity_1e5_m_per_s": 2.82, "resistivity_times_mean_free_path_1e-16_ohm_m2": 34.3, "lowest_plasma_frequency_eV": 1.31, "highest_plasma_frequency_eV": 2.63, "resistivity_times_mean_free_path_along_best_axis_1e-16_ohm_m2": 22.1, "resistivity_times_mean_free_path_along_worst_axis_1e-16_ohm_m2": 74.6, "spin_polarisation_of_current_percent": 100}, "ground_state": {"method": "r²SCAN+U", "program": "dft", "energy_above_hull_meV_per_atom": 83, "magnetic_order": "ferromagnetic"}, "notes_on_the_results": {"notes": ["The plasma frequency is 2.63 eV along a, 2.07 along c and 1.31 along b, with a root mean square of 2.07.", "The resistivity times λ is 22.1 × 10⁻¹⁶ Ω m² along a, 34.7 along c and 74.6 along b, with a harmonic mean of 34.3.", "The mean plasma frequency is 2.07 eV for the majority spin and 0.00 eV for the minority spin, which add in squares. In these sums the two spins have 0.18 and 0.00 states per eV and atom. With one relaxation time, the current's spin polarisation is 100%, in favour of the majority spin.", "The remaining notes are on the crystal's structure and ground state.", "Another structure of this formula, one from our own calculations in space group Imma, lies 80 meV per atom below the crystal.", "The crystal comes out as a metal with its U, which suits insulators: a U favours moments, and an order of charges or orbitals that would open a gap can be missed."]}, "run_times": {"this_property": ["r²SCAN+U single point with band energies, 6 runs (14 atoms, 768 k-points, spin-polarised): from 16 s (bands at 124 k-points) to 53 s (bands at 320 k-points) on 16 vCPUs (AMD EPYC), summing to 3.5 min.", "BoltzTraP2, band interpolation and Boltzmann transport, 3 runs (14 atoms, 7 bands): from 4 s (124 irreducible k-points) to 7 s (795 irreducible k-points) on 4 vCPUs (AMD EPYC), summing to 15 s.", "Together these used 57 vCPU-minutes."]}}